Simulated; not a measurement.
{"formula": "NaSbP2S6", "space_group": "P2_1", "property": "Pockels effect", "method": {"name": "r²SCAN perturbation theory for χ⁽²⁾, the Raman tensors, the Born charges and the vibrations at Γ, in a clamped cell at 0 K and at low optical frequency", "program": "The DFT code, with our own scripts for combining those by Veithen, Gonze and Ghosez's formula", "known_error": "In our tests on ten bulk crystals with gaps over 1.5 eV in r²SCAN, a main entry was typically 16% from the measured one and 0.6 to 1.3 times it, but three or four times off against films of AlN and GaN, and other entries were rougher."}, "notes": ["r is in Voigt's notation, with x along a, y along b and z normal to both. Symmetry gives the entries that aren't listed, and all change sign in the inverted crystal.", "Each largest value is over all polarisations of the light and directions of the field. The field's sense, which isn't given, is the one that makes r positive, and its parts' signs follow that.", "A field E changes the refractive index n by −n³rE/2.", "The electrons' and the ions' parts are given for the six largest entries only.", "The values leave out spin–orbit coupling.", "The remaining notes are on the crystal's structure and ground state.", "The gap in r²SCAN is typically 20 to 30% too narrow, by our tests.", "With spin–orbit coupling a gap in r²SCAN is usually too narrow, so it needn't be nearer the real one than the gap without."], "caution": "The crystal's structure or ground state is in some doubt; see the notes after the results.", "structure": {"cell": {"a": 6.549, "b": 7.71, "c": 9.41, "beta": 92.62}, "sites": [["Na", "2a", 0.1883, 0, 0.0081], ["Sb", "2a", 0.3212, 0.7017, 0.4801], ["P", "2a", 0.1911, 0.2905, 0.3151], ["P", "2a", 0.3149, 0.5007, 0.1788], ["S", "2a", 0.0685, 0.7016, 0.7748], ["S", "2a", 0.1027, 0.6887, 0.1935], ["S", "2a", 0.159, 0.4057, 0.5131], ["S", "2a", 0.3765, 0.3974, -0.0047], ["S", "2a", 0.4083, 0.0976, 0.3245], ["S", "2a", 0.4341, 0.0771, 0.6943]], "relaxed_in": "r²SCAN", "starting_structure": "a calculated one from the Materials Project"}, "values": {"largest_r_pm_per_V": 12.9, "largest_n3r_pm_per_V": 161, "largest_n3r_over_the_permittivity_along_the_field_pm_per_V": 13.6, "of_the_largest_r": {"light_polarised": "at θ = 76° from z and φ = 127° from x", "field": "at θ = 79° from z and φ = 115° from x", "electrons_part_pm_per_V": 3.8, "ions_part_pm_per_V": 9.13, "clamped_permittivity_along_the_field": 11.9, "vibrations_that_give_most": [{"frequency_cm-1": 60, "part_pm_per_V": 2.35, "kinetic_energy": "51% on Na, 22% on Sb and 20% on S"}]}, "r_pm_per_V": {"r22": -12.0, "r12": -8.91, "r61": -4.97, "r52": 4.52, "r41": 2.51, "r43": -1.98, "r63": 1.83, "r32": 0.91}, "electrons_parts_pm_per_V": {"r22": -5.25, "r12": -0.94, "r61": -0.9, "r52": 0.59, "r41": 0.57, "r43": -0.24}, "ions_parts_pm_per_V": {"r22": -6.77, "r12": -7.97, "r61": -4.07, "r52": 3.93, "r41": 1.94, "r43": -1.74}, "refractive_indices_for_light_polarised": {"at θ = 50° from z and φ = 180° from x": 2.269, "along b": 2.341, "at θ = 40° from z and φ = 0° from x": 2.391}}, "ground_state": {"method": "r²SCAN", "program": "dft", "energy_above_hull_meV_per_atom": 5, "magnetic_order": "none"}, "notes_on_the_results": {"notes": ["The electrons' response keeps r²SCAN's own gap, which is about 2.5 eV on its k-mesh, though a mesh can miss the band edges. The cell is clamped, as above its acoustic resonances, so the part that a piezoelectric strain adds is left out.", "The product n³r is largest for about the same light and field as r.", "The ratio of n³r to the clamped permittivity along the field is largest for about the same light and field as r.", "The remaining notes are on the crystal's structure and ground state.", "The crystal lies 5 meV per atom above another structure of this formula, one from the Materials Project in space group P2_1/c."]}, "run_times": {"this_property": ["r²SCAN DFPT Raman tensors and χ⁽²⁾ with their ground state (20 atoms, 36 k-points, 60-point k-mesh for the density and further k-points of its own for the field's response): 4.2 min on 16 vCPUs (Intel Xeon).", "r²SCAN DFPT Γ-point phonons, permittivity and Born charges with their ground state (20 atoms, 36 k-points, further k-points of its own for the field's response): 2.1 min on 16 vCPUs (Intel Xeon).", "r²SCAN DFPT Γ-point phonons with their ground state (20 atoms, 120 k-points): 5.0 min on 16 vCPUs (Intel Xeon).", "Together these used 3.0 vCPU-hours."]}}